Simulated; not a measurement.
{"formula": "Ba3Ti2O6", "space_group": "I4/mmm", "property": "plasma frequency and Fermi velocity", "method": {"name": "r²SCAN+U (U = 1.4 eV on Ti)", "program": "The DFT code and BoltzTraP2 26.3.1", "known_error": "In our tests on 28 metals, its plasma frequencies missed the measured ones by 13% in the median and were mostly too high, most of all in the magnets Fe and FeSn, at 1.7 and 2.6 times the measured."}, "notes": ["BoltzTraP2 interpolated the bands from 302 irreducible k-points. The sums over the Fermi surface are at 300 K, without spin–orbit coupling. The plasma frequency is Drude's, unscreened. All electrons are taken to have one mean free path λ, which isn't calculated. Correlations that make electrons heavier are left out.", "These figures depend on the U, and this method can leave a real Mott insulator metallic.", "These are the figures of the magnetic order that is given, and can change much with that order.", "The remaining notes are on the crystal's structure and ground state.", "r²SCAN+U can choose the wrong magnetic order, or give one to a crystal that really has none.", "A U can give moments to a compound with one d electron that really has none, as it does the metal SrVO₃, and VO₂, whose ions really pair."], "caution": "Some of these results are doubtful; see the notes after them.", "structure": {"cell": {"a": 4.019, "c": 21.571}, "sites": [["Ba", "2a", 0, 0, 0], ["Ba", "4e", 0, 0, 0.1819], ["Ti", "4e", 0, 0, 0.3992], ["O", "4e", 0, 0, 0.3107], ["O", "8g", 0, 0.5, 0.0922]], "relaxed_in": "r²SCAN+U (U = 1.4 eV on Ti)", "starting_structure": "a calculated one from the Alexandria database"}, "values": {"plasma_frequency_eV": 1.88, "rms_fermi_velocity_1e5_m_per_s": 3.86, "resistivity_times_mean_free_path_1e-16_ohm_m2": 54.4, "lowest_plasma_frequency_eV": 0.06, "highest_plasma_frequency_eV": 2.3, "resistivity_times_mean_free_path_along_best_axis_1e-16_ohm_m2": 36.3, "resistivity_times_mean_free_path_along_worst_axis_1e-16_ohm_m2": null, "spin_polarisation_of_current_percent": 42}, "ground_state": {"method": "r²SCAN+U", "program": "dft", "energy_above_hull_meV_per_atom": 58, "magnetic_order": "ferromagnetic", "kind_of_order_is_decided_in_this_method": false}, "notes_on_the_results": {"notes": ["The plasma frequency is 2.30 eV in the ab plane and 0.06 along c, with a root mean square of 1.88.", "The resistivity times λ is 36.3 × 10⁻¹⁶ Ω m² in the ab plane and 31000 along c, with a harmonic mean of 54.4. A product of over 999 isn't given as a value, since it is only rough, and the k-mesh's noise can make it far too low.", "The mean plasma frequency is 1.58 eV for the majority spin and 1.01 eV for the minority spin, which add in squares. In these sums the two spins have 0.10 and 0.05 states per eV and atom, with root-mean-square velocities of 3.98 and 3.62 × 10⁵ m/s. With one relaxation time, the current's spin polarisation is 42%, in favour of the majority spin.", "A plasma frequency under 0.2 eV may be mostly the k-mesh's noise.", "The remaining notes are on the crystal's structure and ground state.", "The lowest calculated mixture of competing phases rests on the fitted energy of Ti, with which that metal's compounds are usually off by 0.1 eV for each of its atoms, and seldom by over 0.3. Alloys and other metal-rich compounds of Ti are left out in r²SCAN+U, and one of them might lower the mixture.", "The magnetic order is undecided, since the lowest states are too close to rank with confidence.", "The crystal comes out as a metal with its U, which suits insulators: a U favours moments, and an order of charges or orbitals that would open a gap can be missed."]}, "run_times": {"this_property": ["r²SCAN+U single point with band energies, 5 runs (11 atoms, 576 k-points, spin-polarised): from 14 s (bands at 119 k-points) to 28 s (bands at 320 k-points) on 16 vCPUs (AMD EPYC), summing to 1.8 min.", "BoltzTraP2, band interpolation and Boltzmann transport, 3 runs (11 atoms, 12 bands): from 3 s (60 irreducible k-points) to 4 s (302 irreducible k-points) on 4 vCPUs (AMD EPYC), summing to 10 s.", "Together these used 29 vCPU-minutes."]}}